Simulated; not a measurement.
{"formula": "Cu2WTe4", "space_group": "I-42m", "property": "relaxed structure and formation energy", "method": {"name": "r²SCAN+rVV10", "program": "dft", "known_error": "On layered crystals in our tests, it missed measured formation enthalpies by 0.08 eV per atom and volumes by 1.9% on average. Its competing phases and elements may have used any of our builds. Put on one zero, their energies agreed within 0.13 meV per atom in nine of ten, but about one magnetic run in fifty ended in another state."}, "notes": ["A learned potential took the relaxation's first steps, and DFT finished it. No distortion of lower symmetry was looked for, except any that an order of spins or orbitals brings, so the crystal may be unstable against one.", "The values with spin–orbit coupling rest on a further run, with no atom moved. All the others leave it out.", "The hull is built from a list of measured and predicted phases of these elements, in the same method. Most of those were relaxed by a learned potential and then loosely by DFT, which in a few left the potential's cell as it was.", "In our tests the cohesive energies of 22 transition metals missed by 0.4 eV per atom on average, and a compound carries its elements' errors in proportion.", "The formation energy is relative to fcc Cu, bcc W and trigonal Te.", "r²SCAN+rVV10 puts Cu's and Ag's filled d levels too high, so such a compound's gap is typically 0.6 to 1.1 eV too narrow, and can close.", "With spin–orbit coupling a gap in r²SCAN+rVV10 is usually too narrow, so it needn't be nearer the real one than the gap without."], "structure": {"cell": {"a": 5.728, "c": 11.866}, "sites": [["Cu", "4c", 0, 0.5, 0], ["W", "2a", 0, 0, 0], ["Te", "8i", 0.2509, 0.2509, 0.1326]], "relaxed_in": "r²SCAN+rVV10", "before_relaxation": {"source": "a calculated one from the Alexandria database", "space_group": "I-42m", "cell": {"a": 5.814, "c": 12.373}, "sites": [["Cu", "4c", 0, 0.5, 0], ["W", "2a", 0, 0, 0], ["Te", "8i", 0.249, 0.249, 0.1283]]}}, "values": {"formation_energy_eV_per_atom": -0.055, "energy_above_hull_meV_per_atom": 34, "cohesive_energy_eV_per_atom": 3.87, "band_gap_eV": 0.77, "gap_is_direct": false, "least_direct_gap_eV": 0.92, "density_g_per_cm3": 7.01, "volume_Å3_per_atom": 27.81, "magnetic_order": "none", "formation_energy_with_spin_orbit_eV_per_atom": -0.047, "band_gap_with_spin_orbit_eV": 0.63, "least_direct_gap_with_spin_orbit_eV": 0.84, "dimensions_of_bonding": 2, "is_polar": false, "nearest_neighbours_Å": {"Cu–Te": 2.56, "W–Te": 2.57}, "neighbours": {"Cu": "4 Te at 2.56 Å and 2 W at 2.86 Å [CuTe₄ tetrahedron, angles 104 to 112°]", "W": "4 Te at 2.57 Å and 4 Cu at 2.86 Å [WTe₄ tetrahedron, angles 105 to 112°]", "Te": "2 Cu at 2.56 Å and 1 W at 2.57 Å"}, "lowest_mixture_of_other_formulas": [{"formula": "CuTe", "space_group": "Pmmn", "share_of_atoms": 0.571, "formation_energy_eV_per_atom": -0.069, "structure_is_from": "the Materials Project"}, {"formula": "WTe2", "space_group": "Pmn2_1", "share_of_atoms": 0.429, "formation_energy_eV_per_atom": -0.115, "structure_is_from": "the Materials Project"}], "energy_above_that_mixture_meV_per_atom": 34}, "notes_on_the_results": {"notes": ["Through its 4 Te, Cu shares edges with 2 W, and corners with 4 Cu (Cu–Te–Cu 104°). Through its 4 Te, W shares edges with 4 Cu.", "The strongest bonds, judged by their lengths, form layers, and the shortest contact between those is Te–Te at 4.00 Å.", "An estimate puts this formula's other structure higher. It rests on a stored DFT result in the DFT code's r²SCAN+rVV10. The nearest is in space group P-42m, and is estimated to lie about 10 meV per atom higher.", "The relaxed crystal is itself among the listed phases, one built by analogy with a form of Cu₂WSe₄.", "No moments survive from a start with parallel spins.", "The band gap is indirect, from the zone-boundary point k = (0.5, 0.5, 0) to the zone-boundary point k = (0, 0, 1). The least direct gap lies at the zone-boundary point k = (0.5, 0.5, 0). Here k is in the reciprocal axes of the conventional cell."]}, "run_times": {"relaxation_and_ground_state": ["The learned potential PET-MAD, first guess at the structure, which DFT may not use (7 atoms): 15 s on 4 vCPUs (AMD EPYC).", "r²SCAN+rVV10 single point, 3 runs (7 atoms): from 9 s (75 k-points) to 21 s (75 k-points, spin-polarised) on 4 vCPUs (AMD EPYC), summing to 49 s.", "r²SCAN+rVV10 relaxation (7 atoms, 5×5×5 k-mesh, 7 steps): 23 s on 4 vCPUs (AMD EPYC).", "r²SCAN+rVV10 relaxation (7 atoms, 200 k-points, 2 steps): 8 s on 16 vCPUs (AMD EPYC).", "r²SCAN+rVV10 single point with band energies, 2 runs (7 atoms, 147 k-points): 12 s (bands at 7 k-points) and 21 s (bands at 71 k-points) on 4 vCPUs (AMD EPYC).", "r²SCAN+rVV10+SOC single point with band energies, 2 runs (7 atoms, 75 k-points): 12 s (bands at 9 k-points) and 16 s (with a search for the band edges over many further k-points) on 16 vCPUs (AMD EPYC).", "Together these used 18 vCPU-minutes."]}}